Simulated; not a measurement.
{"formula": "Ac3Cu2AlO9", "space_group": "P-3m1", "property": "magnetic ground state among collinear orders", "method": {"name": "r²SCAN", "program": "dft", "known_error": "On insulators without a U in our tests, it told rightly whether a magnet has a net moment or is an antiferromagnet in 124 of 135, missed measured ordered moments by 0.4 μB on average, and gave an order to 9 of 22 that really have none."}, "notes": ["The moments are spins alone, and a site's is that within a sphere whose radius is about 0.4 of its atom's shortest bond.", "A label such as O2 counts that element's sites, in the structure's order.", "The values with spin–orbit coupling rest on a further run, with no atom moved and the spins started along c. All the others leave it out."], "caution": "Some of these results are doubtful; see the notes after them.", "structure": {"cell": {"a": 5.52, "c": 6.749}, "sites": [["Cu", "2d", "1/3", "2/3", 0.3308], ["Al", "1a", 0, 0, 0], ["Ac", "1b", 0, 0, 0.5], ["Ac", "2d", "1/3", "2/3", 0.8339], ["O", "3f", 0.5, 0, 0.5], ["O", "6i", 0.1631, 0.8369, 0.1625]], "relaxed_in": "r²SCAN", "starting_structure": "a calculated one from the Alexandria database"}, "values": {"magnetic_order": "antiferromagnetic", "kind_of_order_is_decided_in_this_method": true, "net_moment_μB_per_formula_unit": 0.0, "site_moments_μB": {"Cu": [0.81, -0.81], "O2": [0.09, -0.09]}, "with_spin_orbit": {"sizes_of_spin_moments_μB": {"Cu": 0.8}}, "without_it_on_the_same_k_points": {"sizes_of_spin_moments_μB": {"Cu": 0.81}}, "list_of_orders": [{"order": "the ground state's order (spins opposed in all of the Cu–Cu pairs at 3.91 Å, all at 5.50 Å and none at 5.52 Å)", "energy_meV_per_magnetic_atom": -139}, {"order": "spins opposed in all of the Cu–Cu pairs at 3.91 Å, none at 5.50 Å and none at 5.52 Å", "energy_meV_per_magnetic_atom": -127}, {"order": "spins opposed in 2/3 of the Cu–Cu pairs at 3.91 Å, 2/3 at 5.50 Å and 2/3 at 5.52 Å", "energy_meV_per_magnetic_atom": -32}, {"order": "spins opposed in 2/3 of the Cu–Cu pairs at 3.91 Å, 1/3 at 5.50 Å and 2/3 at 5.52 Å", "energy_meV_per_magnetic_atom": -31}, {"order": "no moments", "energy_meV_per_magnetic_atom": 0}]}, "ground_state": {"method": "r²SCAN", "program": "dft", "energy_above_hull_meV_per_atom": 28}, "notes_on_the_results": {"notes": ["By their coarse meshes of k-points, the list's energies can be several meV off.", "Spins are opposed in all of the Cu–Cu pairs at 3.92 Å and in all at 5.49 Å. The spins form alternating (001) layers, 2.3 to 4.5 Å apart. The pairs that O bridges at over 140° are Cu–O–Cu at 3.92 Å (180°), all opposed.", "This is the lowest state found from 11 collinear starts. The list's distances and energies, per Cu, are from rougher runs with fewer k-points, on the structure relaxed from parallel spins. With the two compared states relaxed and with the full k-points, this state lies 141 meV per Cu below the state without moments. In the list, the state at 0 is a metal.", "Without a U, the gap in r²SCAN of a compound with moments on an open d shell can be several times too narrow."]}}